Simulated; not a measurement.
{"formula": "Na4ReO5", "space_group": "P-1", "property": "band gap", "method": {"name": "HSE06, without phonons or spin–orbit coupling", "program": "dft", "known_error": "In our one test on a magnet of a 4d or 5d metal HSE06's gap was about 2 eV wider than the measured one, and in 44 magnetic insulators of 3d metals it missed by 0.7 eV on average."}, "notes": ["The least direct gap is taken within one spin.", "HSE06's band edges were sought on its k-mesh, at points where the ground state's bands lie at or near their edges, and where its own levels pointed to a narrower gap. So a place that symmetry doesn't fix is usually taken from those bands, and is only rough.", "Spin–orbit coupling, which is left out, may change this gap.", "An atomic sphere holds only a third to three quarters of a 4d or 5d ion's spin.", "Coordinates of k are in the reciprocal axes of the conventional cell.", "The remaining notes are on the crystal's structure and ground state.", "The magnetic orders were compared without spin–orbit coupling, which is strong on Re, and can change which is lowest.", "r²SCAN can choose the wrong magnetic order, or give one to a crystal that really has none."], "caution": "Some of these results are doubtful; see the notes after them.", "structure": {"cell": {"a": 5.597, "b": 5.622, "c": 8.457, "alpha": 109.07, "beta": 101.81, "gamma": 101.42}, "sites": [["Na", "1a", 0, 0, 0], ["Na", "1f", 0.5, 0, 0.5], ["Na", "2i", 0.0916, 0.2003, 0.7018], ["Na", "2i", 0.2008, 0.4003, 0.4016], ["Na", "2i", 0.2994, 0.5777, 0.0959], ["Re", "2i", 0.3977, 0.8013, 0.7966], ["O", "2i", 0.1154, 0.6405, 0.8482], ["O", "2i", 0.1895, 0.8127, 0.5913], ["O", "2i", 0.3107, 0.0163, 0.2339], ["O", "2i", 0.3779, 0.1615, 0.9619], ["O", "2i", 0.4412, 0.4705, 0.6778]], "relaxed_in": "r²SCAN", "starting_structure": "a calculated one from the Open Quantum Materials Database"}, "values": {"band_gap_eV": 1.69, "gap_type": "indirect, but nearly direct", "valence_top_at": "near k = (−0.26, 0.21, 0.4)", "conduction_bottom_at": "near k = (−0.14, 0.39, 0.31)", "least_direct_gap_eV": 1.71, "least_direct_gap_at": "near k = (−0.16, 0.31, 0.33)", "band_gap_with_spin_orbit_eV": null, "sizes_of_the_largest_moments_within_atomic_spheres_μB": {"Re": 0.42, "O": 0.1}}, "ground_state": {"method": "r²SCAN", "program": "dft", "energy_above_hull_meV_per_atom": 24, "band_gap_eV": 0.47, "band_gap_with_spin_orbit_eV": 0.47, "magnetic_order": "ferromagnetic"}, "notes_on_the_results": {"notes": ["At their nearest, the two edges' k-points lie 0.28 Å⁻¹ apart.", "Both edges belong to the majority spin.", "HSE06 can hold up moments and open a false gap in a compound of a 4d or 5d metal that is really a metal, as many ruthenates and molybdates are.", "HSE06 with spin–orbit coupling isn't set up here for magnets. The change that the coupling makes in r²SCAN would leave a gap of 1.69 eV, but what it does to this partly filled shell there needn't hold in HSE06."]}, "run_times": {"this_property": ["HSE06 single point with band energies (20 atoms, 40 k-points, bands at 8 k-points, spin-polarised): 45 s on 16 vCPUs (AMD EPYC)."]}}